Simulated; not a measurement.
{"formula": "Li4Sc3SbS8", "space_group": "R-3m", "property": "relaxed structure and formation energy", "method": {"name": "r²SCAN", "program": "dft", "known_error": "On compounds other than oxides and halides in our tests, it missed measured formation enthalpies by 0.06 eV per atom and volumes by 1.6% on average. Its competing phases and elements may have used any of our builds. Put on one zero, their energies agreed within 0.13 meV per atom in nine of ten, but about one magnetic run in fifty ended in another state."}, "notes": ["A learned potential took the relaxation's first steps, and DFT finished it. No distortion of lower symmetry was looked for, except any that an order of spins or orbitals brings, so the crystal may be unstable against one.", "The values with spin–orbit coupling rest on a further run, with no atom moved. All the others leave it out.", "The hull is built from a list of measured and predicted phases of these elements, in the same method. Most of those were relaxed by a learned potential and then loosely by DFT, which in a few left the potential's cell as it was.", "In our tests the cohesive energies of 22 transition metals missed by 0.4 eV per atom on average, and a compound carries its elements' errors in proportion.", "A label such as Li1 counts that element's sites, in the structure's order.", "Our list of phases has no other structure of this formula, so none was compared.", "The gap in r²SCAN is typically 20 to 30% too narrow, by our tests."], "caution": "Some of these results are doubtful; see the notes after them.", "structure": {"cell": {"a": 7.509, "c": 18.273}, "sites": [["Li", "3a", 0, 0, 0], ["Li", "9e", 0.5, 0, 0], ["Sc", "9d", 0.5, 0, 0.5], ["Sb", "3b", 0, 0, 0.5], ["S", "6c", 0, 0, 0.2462], ["S", "18h", 0.1613, 0.8387, 0.0858]], "relaxed_in": "r²SCAN", "before_relaxation": {"source": "a calculated one from the Alexandria database", "space_group": "R-3m", "cell": {"a": 7.523, "c": 18.31}, "sites": [["Li", "3a", 0, 0, 0], ["Li", "9e", 0.5, 0, 0], ["Sc", "9d", 0.5, 0, 0.5], ["Sb", "3b", 0, 0, 0.5], ["S", "6c", 0, 0, 0.2464], ["S", "18h", 0.1611, 0.8389, 0.0855]]}}, "values": {"formation_energy_eV_per_atom": -1.692, "energy_above_hull_meV_per_atom": 22, "cohesive_energy_eV_per_atom": 4.48, "band_gap_eV": 1.27, "density_g_per_cm3": 3.02, "volume_Å3_per_atom": 18.59, "magnetic_order": "none", "formation_energy_with_spin_orbit_eV_per_atom": -1.69, "band_gap_with_spin_orbit_eV": 1.26, "dimensions_of_bonding": 3, "is_polar": false, "nearest_neighbours_Å": {"Sc–S": 2.6, "Li–S": 2.62, "Sb–S": 2.68}, "neighbours": {"Li1": "6 S at 2.62 Å [LiS₆ octahedron]", "Li2": "6 S (2 at 2.69 and 4 at 2.70 Å) [LiS₆ octahedron]", "Sc": "6 S (4 at 2.60 and 2 at 2.61 Å) [ScS₆ octahedron]", "Sb": "6 S at 2.68 Å [SbS₆ octahedron]", "S1": "3 Sc at 2.61 Å and 3 Li at 2.69 Å", "S2": "2 Sc at 2.60 Å, 3 Li (1 at 2.62 and 2 at 2.70 Å) and 1 Sb at 2.68 Å"}, "shortest_distances_of_other_pairs_Å": {"Li–Sc": 3.74, "Li–Sb": 3.74, "Li–Li": 3.75, "Sc–Sc": 3.75, "Sc–Sb": 3.75}, "lowest_mixture_of_other_formulas": [{"formula": "LiScS2", "space_group": "R-3m", "share_of_atoms": 0.75, "formation_energy_eV_per_atom": -2.023, "structure_is_from": "the Materials Project"}, {"formula": "LiSbS2", "space_group": "Pnma", "share_of_atoms": 0.25, "formation_energy_eV_per_atom": -0.787, "structure_is_from": "our own calculations"}], "energy_above_that_mixture_meV_per_atom": 22}, "notes_on_the_results": {"notes": ["Through its 6 S, Li1 shares edges with 6 Li and 6 Sc, and corners with 6 Sb. Through its 6 S, Li2 shares edges with 6 Li, 4 Sc and 2 Sb, and corners with 6 Sc. Through its 6 S, Sc shares edges with 6 Li, 4 Sc and 2 Sb, and corners with 6 Li. Through its 6 S, Sb shares edges with 6 Li and 6 Sc, and corners with 6 Li.", "The formation energy is relative to bcc Li, hcp Sc (ferromagnetic in r²SCAN, unlike the real metal; the moments lower that metal by about 40 meV per Sc atom), rhombohedral Sb and orthorhombic S₈.", "No moments survive from a start with parallel spins.", "Whether the band gap is direct is left open, since the calculated cell is nearly 4 copies of a smaller one, whose bands it folds together."]}, "run_times": {"relaxation_and_ground_state": ["The learned potential PET-MAD, first guess at the structure, which DFT may not use (16 atoms): 10 s on 4 vCPUs (Intel Xeon).", "r²SCAN single point, 3 runs (16 atoms): from 13 s (3×3×3 k-mesh) to 15 s (5×5×5 k-mesh) on 4 vCPUs (Intel Xeon), summing to 43 s.", "r²SCAN relaxation (16 atoms, 3×3×3 k-mesh, 5 steps): 17 s on 4 vCPUs (Intel Xeon).", "r²SCAN single point with band energies, 2 runs (16 atoms, 3×3×3 k-mesh): 11 s (bands at 9 k-points) and 18 s (bands at 33 k-points) on 4 vCPUs (Intel Xeon).", "r²SCAN+SOC single point with band energies (16 atoms, 3×3×3 k-mesh, bands at 10 k-points): 14 s on 16 vCPUs (Intel Xeon).", "Together these used 10 vCPU-minutes."]}}